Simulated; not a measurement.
{"formula": "KBe2(BO3)F2", "space_group": "R32", "property": "Seebeck coefficient against doping and temperature", "of": {"carriers": "holes"}, "method": {"name": "Boltzmann equation at a constant relaxation time, on HSE06's bands with spin–orbit coupling, as our own script fitted them to its levels and r²SCAN's", "program": "The DFT code and BoltzTraP2 26.3.1", "known_error": "In our only tests with gaps over 1 eV in r²SCAN, on three oxides and TiCoSb, whose gaps reach 2.2 eV, it fell short of all 14 measured coefficients, typically by a third."}, "notes": ["BoltzTraP2 interpolated the bands from 93 k-points that symmetry leaves distinct, and misses further points near the edges by about 1 meV.", "Each mass is that of one parabolic band with as many holes and the same conductivity or Seebeck coefficient.", "While one sign of carrier conducts, the coefficient depends on how the relaxation time changes with energy, and not on its length. The second set of values has scattering in proportion to the density of states, which in doped crystals missed measurements by more, nearly always falling short, and sometimes had the wrong sign.", "Doping only moves the Fermi level in the static crystal's bands, which is crude at 10²¹ per cm³. Phonon drag and polarons are left out, and whether the crystal can be so doped or so heated isn't calculated.", "The remaining notes are on the crystal's structure and ground state.", "The gap in r²SCAN is typically 20 to 30% too narrow, by our tests."], "caution": "Some of these results are doubtful; see the notes after them.", "values": {"net_doping_per_cm3": [1e+18, 1e+19, 1e+20, 1e+21], "seebeck_coefficient_microvolt_per_K": {"300 K": [722, 524, 326, 133], "600 K": [784, 585, 387, 190], "900 K": [825, 626, 428, 232]}, "seebeck_coefficient_with_scattering_by_density_of_states_microvolt_per_K": {"300 K": [690, 492, 297, 114], "600 K": [754, 555, 357, 160], "900 K": [790, 592, 394, 196]}, "seebeck_coefficient_by_axis_microvolt_per_K": {"a": {"300 K": [722, 524, 326, 133], "600 K": [783, 585, 386, 190], "900 K": [823, 625, 427, 230]}, "c": {"300 K": [692, 495, 304, 169], "600 K": [885, 687, 491, 311], "900 K": [946, 748, 550, 353]}}, "conductivity_over_relaxation_time_1e18_per_ohm_m_s": {"300 K": [0.009, 0.09, 0.9, 8.5], "600 K": [0.0074, 0.074, 0.73, 6.9], "900 K": [0.0057, 0.057, 0.57, 5.3]}, "conductivity_over_relaxation_time_by_axis_1e18_per_ohm_m_s": {"a": {"300 K": [0.014, 0.14, 1.3, 13], "600 K": [0.011, 0.11, 1.1, 10], "900 K": [0.0085, 0.085, 0.84, 7.9]}, "c": {"300 K": [0.00012, 0.0012, 0.011, 0.09], "600 K": [0.00013, 0.0013, 0.013, 0.13], "900 K": [0.00017, 0.0017, 0.017, 0.18]}}, "fermi_level_below_the_valence_band_top_eV": {"300 K": [-0.16, -0.1, -0.04, 0.04], "600 K": [-0.37, -0.25, -0.13, 0.01], "900 K": [-0.6, -0.42, -0.24, -0.05]}, "conductivity_mass_in_electron_masses": {"300 K": [3.1, 3.1, 3.1, 3.3], "600 K": [3.8, 3.8, 3.8, 4.1], "900 K": [4.9, 4.9, 5.0, 5.3]}, "seebeck_mass_in_electron_masses": {"300 K": [5.9, 5.9, 5.8, 5.1], "600 K": [4.7, 4.7, 4.7, 4.4], "900 K": [4.3, 4.3, 4.3, 4.2]}, "highest_power_factor_over_relaxation_time_1e10_W_per_m_K2_s": {"300 K": 16, "600 K": 25, "900 K": 29}, "doping_at_that_power_factor_per_cm3": {"300 K": 6e+20, "600 K": 1e+21, "900 K": 1e+21}, "seebeck_coefficient_at_that_power_factor_microvolt_per_K": {"300 K": 173, "600 K": 190, "900 K": 232}, "gap_of_these_bands_eV": 8.13}, "structure": {"cell": {"a": 4.425, "c": 18.535}, "sites": [["K", "3a", 0, 0, 0], ["Be", "6c", 0, 0, 0.1976], ["B", "3b", 0, 0, 0.5], ["O", "9e", 0.6906, 0, 0.5], ["F", "6c", 0, 0, 0.2797]], "relaxed_in": "r²SCAN", "starting_structure": "a measured one from the Crystallography Open Database"}, "ground_state": {"method": "r²SCAN", "program": "dft", "energy_above_hull_meV_per_atom": 0, "magnetic_order": "none"}, "notes_on_the_results": {"notes": ["The bands are r²SCAN's, corrected by a fit to HSE06's own levels at 56 k-points. Near the edges the fit misses a point that is left out of it by about 2 meV, on average.", "The bands have a gap of 8.13 eV, against a gap of 6.94 eV in r²SCAN with spin–orbit coupling.", "Within 0.3 eV of their top, the valence bands have maxima at Γ (one valley, shared by 2 bands).", "The values without an axis are for grains of all orientations side by side. It can conduct under 5% as well along c as it does at best, so the coefficient there is of little use.", "The highest power factor is sought among the dopings of 10¹⁷ to 10²¹ per cm³ that give the coefficient the carriers' own sign, and leave the Fermi level within 0.5 eV of the gap. At 600 and 900 K it is still rising at one of those limits."]}, "run_times": {"this_property": ["r²SCAN+SOC single point with band energies, 2 runs (9 atoms, 108 k-points): 9 s (bands at 48 k-points) and 10 s (bands at 55 k-points) on 16 vCPUs (AMD EPYC).", "r²SCAN+SOC single point with band energies, 2 runs (9 atoms, 108 k-points): 11 s (bands at 8 k-points) and 14 s (bands at 18 k-points) on 4 vCPUs (AMD EPYC).", "Gaussian-process model of a hybrid's correction to the bands, 3 runs: 1 to 2 s each on 4 vCPUs, summing to 4 s.", "HSE06+SOC single point with band energies, 2 runs (9 atoms, 49 k-points, light settings): 61 s (bands at 20 k-points) and 73 s (bands at 28 k-points) on 16 vCPUs (AMD EPYC).", "BoltzTraP2, band interpolation and Boltzmann transport (9 atoms, 10 bands, 93 irreducible k-points): 6 s on 4 vCPUs (AMD EPYC).", "BoltzTraP2, band interpolation and search for valleys (9 atoms, 10 bands, 93 irreducible k-points): 3 s on 4 vCPUs (Intel Xeon).", "Together these used 43 vCPU-minutes."]}}